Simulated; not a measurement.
{"title": "Diffusion of K through Re, by vacancies", "series": ["Guests in Re, on the host's site", "K in elemental metals, on the host's site"], "method": "Plane-wave PAW DFT in our DFT code, in a neutral periodic cell of the ideal crystal, of fixed size, at 0 K, with no zero-point energy or spin–orbit coupling. The learned potential PET-OMat-S 1.0 proposed starting structures, and gives none of the values. r²SCAN relaxed them with quicker settings: a 2×2×2 k-mesh, a smearing of 0.2 eV, coarser grids, larger cores for a host's late metals, and plane waves that fade out around 390 eV. r²SCAN's energies are single points at those structures, on a 6×6×5 mesh (interpolated from a coarser one) with that cutoff at 450 eV and a search for lower electronic and magnetic states, and are extrapolated from a smearing of 0.1 eV to none. PBEsol, RPBE and optB86b-vdW gave single points on the coarse mesh, with spin only where r²SCAN has moments and with those structures stretched to each one's own lattice, and take r²SCAN's correction for the mesh.", "search": "The potential found 7 forms and tried 37 paths between them. r²SCAN then made 8 relaxations, screened the saddles that could matter by single points, and made 6 climbing-image elastic bands, from bent starts. No saddle's vibrations were calculated. The search allows one vacancy, within 5.0 Å of the guest, and at most one host atom on a wrong site, so it leaves out clusters of vacancies. This is diffusion through the perfect lattice, while in a real film grain boundaries are often much faster.", "definitions": "The migration barrier is the highest saddle of the lowest path found on which the guest can travel without end, over the defect's lowest form. The pair has to travel as a whole, so the vacancy must also get round the guest, or leave it and come back. A binding energy is positive where the two attract. The activation energies are the highest saddle over the lone guest on its site, with and without the cost of making the vacancy, and hold at low temperature while few guests are paired. But where a vacancy costs less than the binding energy, most guests on these sites are paired in equilibrium, so the one with equilibrium vacancies counts from the pair, and equals the migration barrier. Clusters aren't allowed for. A guest that prefers another sort of site has to pay that difference too. A removed host atom joins the host. A relaxation volume is by how much the defect would swell the crystal at a fixed shape (which the bulk modulus also assumes), and directions are on the conventional cell's three axes.", "known_errors": "Against measurements, the main method's activation energies were 7% off on average (0.23 eV, and at worst 32% too low, for Pt in Pt) for self-diffusion in 9 metals, and 6% off on average (0.22 eV, and at worst 17% too high, for Al in Zr) for 14 solutes in Ni, W, Ti and Zr. Differences between guests in one host were off by 0.28 eV, which is 74% of their mean size, and 10 of the 11 over 0.3 eV had the right sign. That misses our mark for the differences. The barrier wasn't checked apart from the other terms. In tests, a final mesh 1.6 times as dense moved 9 barriers by 0.01 eV on average (0.4% of their size, and 0.03 eV at most), and 21 vacancies' formation energies by 0.03 eV on average (1.4% of their size, and 0.13 eV at most). Cells of twice the size moved 14 barriers by 0.09 eV on average (3.0% of their size, and 0.39 eV at most), and 12 vacancies' formation energies by 0.07 eV on average (2.3% of their size, and 0.29 eV at most). VASP in our DFT code's place moved 7 barriers by 0.01 eV on average (0.3% of their size, and 0.02 eV at most), and 4 vacancies' formation energies by 0.01 eV on average (0.3% of their size, and 0.02 eV at most). The search can miss a lower path or form. Of 53 routes that a test searched again, twice as hard and with other potentials, 4 ended with a saddle or a resting form over 0.1 eV lower, and 2 with one that much higher, by up to 23% of the barrier. Binding energies are less sure in proportion. The denser mesh moved 7 of them by 0.03 eV on average (9% of their size, and 0.06 eV at most), and the larger cells moved 10 by 0.04 eV (10%, and 0.14 eV at most).", "doubts": ["Some of these results are doubtful; see the notes after them."], "host": {"name": "Re", "structure": "hexagonal close-packed", "space_group": "P6_3/mmc (194)", "r²SCAN lattice constants, Å": [2.759, 2.759, 4.46], "r²SCAN bulk modulus, GPa": 387, "supercell": "96 sites, at least 11.04 Å from their images"}, "values": {"migration barrier, eV": {"r²SCAN": 2.51, "PBEsol": 2.44, "RPBE": 2.33, "optB86b-vdW": 2.35}, "vacancy's formation energy, eV": {"r²SCAN": 3.25, "PBEsol": 3.49, "RPBE": 3.13, "optB86b-vdW": 3.33}, "activation energy with equilibrium vacancies, eV": {"r²SCAN": 3.68, "PBEsol": 4.08, "RPBE": 3.56, "optB86b-vdW": 3.9}, "binding energy of the lowest pair, eV": {"r²SCAN": 2.09, "PBEsol": 1.85, "RPBE": 1.9, "optB86b-vdW": 1.78}, "activation energy at a fixed concentration of vacancies, eV": {"r²SCAN": 0.42, "PBEsol": 0.59, "RPBE": 0.43, "optB86b-vdW": 0.57}, "r²SCAN binding energy of a pair 4.77 Å apart, partly with the quicker settings, eV": 0.26, "the path's highest hop that moves the guest": {"in which": "an atom of Re moves 2.63 Å and the guest moves 1.34 Å", "its top over the lowest pair, eV": {"r²SCAN": 2.51, "PBEsol": 2.44, "RPBE": 2.33, "optB86b-vdW": 2.35}}, "directions": "That barrier is for travel in all three dimensions.", "agreement": "r²SCAN, PBEsol, RPBE and optB86b-vdW put the migration barrier from 2.33 to 2.51 eV, a spread of 7% of r²SCAN's value."}, "rates": {"about": "Each is log₁₀ of a rate in s⁻¹, as ν exp(−E/kT) with that functional's energy. ν is 2.9 THz, the frequency in a sine-shaped well of the limiting hop's r²SCAN height, length and mass. That leaves out the entropy and the number of equivalent hops, which can add two or more decades, and an error of 0.1 eV is 0.75 decades at 400 °C.", "one pair's passages over the highest saddle": {"100 °C": {"r²SCAN": -21.5, "PBEsol": -20.5, "RPBE": -19.1, "optB86b-vdW": -19.2}, "400 °C": {"r²SCAN": -6.4, "PBEsol": -5.8, "RPBE": -5.0, "optB86b-vdW": -5.1}, "800 °C": {"r²SCAN": 0.6, "PBEsol": 1.0, "RPBE": 1.5, "optB86b-vdW": 1.4}}, "one guest atom's, with equilibrium vacancies": {"100 °C": {"r²SCAN": -37.2, "PBEsol": -42.6, "RPBE": -35.6, "optB86b-vdW": -40.3}, "400 °C": {"r²SCAN": -15.1, "PBEsol": -18.1, "RPBE": -14.2, "optB86b-vdW": -16.8}, "800 °C": {"r²SCAN": -4.8, "PBEsol": -6.7, "RPBE": -4.3, "optB86b-vdW": -5.9}}}, "the lowest form, in r²SCAN": {"form": "The guest lies off the sites, 1.37 Å from the nearest. Empty sites: Re (1.4 Å from the guest), Re (1.4 Å from the guest).", "guest's nearest atoms' distances, Å": {"Re": [2.62, 2.62, 2.67, 2.71, 3.17, 3.17, 3.18, 3.18]}, "guest's Bader charge, e": 0.53, "guest's Bader volume, Å³": 13.3, "guest's moment, μB": 0.0, "relaxation volume, Å³": 4.7, "atoms around the guest (x y z from it, Å)": "Re 0.02 -0.62 -2.54; Re 0.03 -0.63 2.54; Re 0.02 -2.67 0.00; Re 0.02 2.71 0.00; Re -1.36 1.77 2.25; Re -1.36 1.77 -2.25; Re 1.41 1.77 -2.24; Re 1.41 1.77 2.24"}, "the highest saddle, in r²SCAN": {"on a hop in which": "an atom of Re moves 2.63 Å and the guest moves 1.34 Å", "guest's nearest atoms' distances, Å": {"Re": [2.64, 2.73, 2.74, 2.82, 2.89, 2.9, 3.05, 3.08, 3.08, 3.18, 3.21, 3.22]}, "guest's Bader charge, e": 0.49, "guest's Bader volume, Å³": 12.3, "guest's moment, μB": 0.0, "relaxation volume, Å³": 5.5, "atoms around the guest (x y z from it, Å)": "Re -0.23 1.85 1.88; Re -1.85 -0.74 1.86; Re 1.27 -2.37 -0.49; Re 2.75 0.13 -0.59; Re -1.68 -2.31 -0.48; Re 1.17 2.61 -0.51; Re -1.60 2.55 -0.53; Re 1.16 -0.67 -2.77; Re -3.03 0.09 -0.55; Re 2.49 -0.84 1.78; Re -1.58 -0.65 -2.72; Re -0.23 1.69 -2.73; Re -0.15 -3.00 1.68; Re 2.49 1.71 1.70"}, "path": {"about": "Energies here are r²SCAN's with the quicker settings, over form A, which is the lowest with the final ones. These hops can be repeated without end, and each round advances the guest by 2.23 Å along [0 0 1] on average.", "forms": {"A": {"energy, eV": 0.0, "form": "The guest lies off the sites, 1.37 Å from the nearest. Empty sites: Re (1.4 Å from the guest), Re (1.4 Å from the guest)."}, "B": {"energy, eV": 1.83, "form": "The guest is on a site of Re, 0.06 Å from its centre. Empty site: Re (4.7 Å from the guest)."}, "C": {"energy, eV": 0.29, "form": "The guest lies off the sites, 1.36 Å from the nearest. Empty sites: Re (1.4 Å from the guest), Re (1.4 Å from the guest)."}}, "hops": [{"from": "A", "to": "B", "in which": "an atom of Re moves 2.55 Å and the guest moves 1.31 Å", "top, eV": 2.58}, {"from": "B", "to": "C", "in which": "an atom of Re moves 2.63 Å and the guest moves 1.34 Å", "top, eV": 2.59}, {"from": "C", "to": "B", "in which": "an atom of Re moves 2.63 Å and the guest moves 1.34 Å", "top, eV": 2.59}, {"from": "B", "to": "A", "in which": "an atom of Re moves 2.55 Å and the guest moves 1.31 Å", "top, eV": 2.58}]}, "notes_on_the_results": {"doubts": ["In r²SCAN the guest and a vacancy on the Re sites still attract by 0.26 eV when 4.77 Å apart. If that comes from the cell's size, that site's solution, binding and activation energies are off by up to as much."]}, "run_times": ["r²SCAN relaxation of the perfect supercell, in our DFT code (96 atoms): 49 s on 16 vCPUs (AMD EPYC).", "r²SCAN single points at the full cutoff, on the fine mesh with a search for lower electronic states, and on the coarse mesh, in our DFT code, 2 runs (95 to 96 atoms): 520 to 532 s each on 16 vCPUs (AMD EPYC).", "single points in PBEsol, RPBE, optB86b-vdW, in our DFT code, 2 runs (95 to 96 atoms): 114 to 126 s each on 8 vCPUs (AMD EPYC).", "relaxations of a reference crystal or molecule in each functional, in our DFT code, 4 runs (2 atoms): 7 to 15 s each on 8 vCPUs (AMD EPYC).", "a search for forms and paths with the learned potential PET-OMat-S 1.0, which only proposes structures (95 atoms): 345 s on 8 vCPUs (AMD EPYC).", "a stretch of the search for the lowest path, which is many r²SCAN relaxations and elastic bands, in our DFT code (95 atoms): 104 s on one H100.", "r²SCAN single points at the full cutoff, on the fine mesh with a search for lower electronic states, and on the coarse mesh, in our DFT code, 5 runs (95 to 96 atoms): 31 to 52 s each on one H100.", "single points in PBEsol, RPBE, optB86b-vdW, in our DFT code, 2 runs (95 to 96 atoms): 11 to 22 s each on one H100.", "a search for single sites' forms with the learned potential PET-OMat-S 1.0, which only proposes structures, 2 runs (95 to 96 atoms): 76 to 129 s each on 4 vCPUs (AMD EPYC).", "r²SCAN relaxations of one site, in our DFT code, 2 runs (95 to 96 atoms): 41 to 80 s each on 8 vCPUs (AMD EPYC, AMD EPYC 9755)."]}